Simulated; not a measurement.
{"property": "core-level binding energies and their shifts (XPS)", "surface": "bare NiAl(110)", "species": "C2H2 (acetylene), adsorbed whole. 2 of its C are each bonded to 1 Al and 2 Ni of the surface.", "structure_from": "r²SCAN+rVV10 in our DFT code relaxed it, after a search with a learned potential. It's the lowest structure found in which the adsorbate stays whole, and its reactions, which may lead lower, weren't searched for. In that functional it lies at -2.40 eV from the clean slab and the free adsorbate.", "series": ["Core levels after adsorption of the C2 hydrocarbons on bare NiAl(110), changing the order of the C–C bond", "Core levels after adsorption of C2H2 on bare silicides and aluminides, changing the compound"], "slab": "The slab was cut from the bulk crystal, with 4 atomic layers. The lowest 2 are held at the bulk's places. Here its cell has 32 Ni, 32 Al, 2 C and 2 H in all, on 0.92 nm², which makes 1.08 of the added species per nm².", "definition": "A binding energy is the energy that takes one electron out of that atom's core shell, with the other electrons relaxed and the nuclei held, as in the main line of an X-ray photoelectron spectrum (XPS). It counts from the Fermi level. For a shift from a gas, the clean face's work function is added. A shift is this line less the other, so that a positive one is a higher binding energy. Its initial-state part is the change in the depth of the shell's Kohn–Sham level without a hole, and its final-state part is the rest, which is negative where the hole is better screened. Satellites, multiplets and vibrations are left out.", "method": "Plane-wave PAW DFT in VASP 6.6.1, in r²SCAN, RPBE and PBEsol, all on that one structure, with a cutoff of 450 eV, real-space projectors, Gaussian smearing of 0.15 eV, a Γ-centred 3×3 mesh, and the Coulomb kernel cut off across the vacuum. The PAW files are Ni, Al_GW, C and H. Each energy is the difference of two self-consistent total energies, with and without the hole (ΔSCF). The hole is spherical and has no spin, and the rest of the core is frozen. The runs have no spin. The electron goes to the Fermi level. Our own classical correction, for a charge and its mirror image with the calculated dipole, takes out the repulsion of the hole's periodic images. Charges are Bader's, from critic2, and count the hole's own. They're only a rough guide to a shift, since a hole makes its atom's basin swell, and the border between two atoms of one element moves easily. So a species' gain of Bader electrons overstates what the hole draws from the slab, most of all where its atom is bonded to the surface. A bond here is a distance within about 0.4 Å of the sum of two covalent radii.", "scale": "The calculation gives only differences, so each functional is made to match one measured line of each element, which no shift depends on: C 1s at 290.84 eV in CH4 gas (as given by Wang and Chong, 2025); Ni 2p3/2 at 852.8 eV from the Fermi level in NiAl (as given by Hsu et al., 1988); Al 2p3/2 at 72.7 eV from the Fermi level in aluminium (as given by Preobrajenski et al., 2021).", "known_errors": "Our lab check was on faces of metals, clean and with atoms or small molecules. r²SCAN missed 19 measured shifts of the substrate's own top atoms by 0.07 eV on average, or 20% of their mean size (RPBE by 0.06 eV and PBEsol by 0.06 eV), and by 0.1 at most, and had the right sign in 15 of the 15 of 0.2 eV or more. It missed 34 binding energies by 0.20 eV on average, or 0.05% (RPBE by 0.26 eV and PBEsol by 0.27 eV), and by 0.7 at most. In a change of those from one species or surface to another it missed by 0.29 eV, or 23% of the changes' mean size. That met our own marks. It had no case like this one, with such a species on this sort of substrate, so these values' errors may be larger. The scale of Al is set in a metallic crystal, and carries over to other materials less well. On such scales r²SCAN's binding energies of gases were off from measurements by -0.1 to +0.1 eV for Sn, -1.2 to -0.3 eV for Ti, -1.1 to -0.3 eV for Cr, +0.3 to +0.4 eV for Fe and +0.2 to +0.9 eV for Co (at most 0.3%), and no other element was tested. A distance between such a line and another element's has that error too, and shifts between like compounds should be surer. On the molecules by which we chose the PAW files, r²SCAN's shifts differed on average from those of all-electron PySCF, whose whole core relaxes, by 0.05 eV for C (1%; 10 molecules; 0.03 eV in the final-state part alone), 0.08 eV for Ni (8%; 3 molecules; 0.23 eV in the final-state part alone) and 0.15 eV for Al (6%; 6 molecules; 0.09 eV in the final-state part alone). In tests on Al, Cu or Ru, a line moved by 0.02 eV on average and 0.07 at most with the holes twice as far apart, at the same coverage (6 holes, in PBEsol); by 0.01 eV on average and 0.02 at most with a finer k-mesh (6 holes, in PBEsol); by 0.04 eV on average and 0.14 at most with a cutoff of 600 eV and exact projectors (6 holes, in r²SCAN). At the top of a tall species the holes' distance moved one by 0.11 eV. No thicker slab of a metal was tested. No shift of a surface species from a free molecule was checked against measurements, and such a one also has the error of the face's vacuum level. The lines are for this coverage, and include the field of the species in the other cells. In three PBEsol tests outside metals, a quarter of the coverage moved a line by 0.14 to 0.37 eV, or 14 to 27% of the species' change to the vacuum level. A line also depends on its structure: bonds 0.02 Å shorter moved one molecule's Hf 4f by 0.22 eV.", "substrate": {"about": "Its own lines are of a hole in a supercell of 128 atoms of the bulk crystal, at the slab's calculated lattice. The scales' crystals have lattices of their own, so even a pure metal's line can differ a little from the one that sets its scale.", "binding_energy_eV": {"Ni 2p3/2": {"r²SCAN": 852.87, "RPBE": 852.87, "PBEsol": 852.87}, "Al 2p3/2": {"r²SCAN": 72.42, "RPBE": 72.48, "PBEsol": 72.46}}, "clean_face's_work_function_eV": {"r²SCAN": 4.83, "RPBE": 4.62, "PBEsol": 4.81}, "work_function_with_the_species_in_r²SCAN_eV": 4.46}, "lines": [{"line": "C 1s", "atom": "C1", "which_is": "C in C2H2, bonded to H and C, and to Al and 2 Ni of the surface", "atoms_like_it_with_itself": 2, "bond_lengths_ang": {"H": [1.09], "C": [1.39], "surface Al": [2.01], "surface Ni": [2.08, 2.09]}, "height_over_the_clean_face's_outermost_heavy_atom_ang": 1.3, "binding_energy_eV": {"r²SCAN": 283.49, "RPBE": 283.57, "PBEsol": 283.74}, "shifts": [{"from": "free C2H2's C bonded to H and C", "eV": {"r²SCAN": -3.04, "RPBE": -3.11, "PBEsol": -2.92}, "initial-state_part_in_r²SCAN_eV": 1.22, "final-state_part_in_r²SCAN_eV": -4.26}], "in_r²SCAN": {"bader_charge_without_and_with_the_hole_e": [-0.75, -1.5], "species'_gain_of_bader_electrons_with_the_hole": 0.81, "correction_for_the_hole's_images_already_included_eV": 0.0}}, {"line": "Ni 2p3/2", "atom": "Ni2", "which_is": "surface Ni bonded to 6 Al and 4 Ni, and to 2 C of the species", "atoms_like_it_with_itself": 2, "bond_lengths_ang": {"Al": [2.46, 2.46, 2.49, 2.59, 2.6, 2.61], "Ni": [2.84, 2.97, 2.98, 2.99], "species C": [2.08, 2.09]}, "height_over_the_clean_face's_outermost_heavy_atom_ang": 0.1, "binding_energy_eV": {"r²SCAN": 852.56, "RPBE": 852.57, "PBEsol": 852.58}, "shifts": [{"from": "the substrate's own line", "eV": {"r²SCAN": -0.32, "RPBE": -0.31, "PBEsol": -0.29}, "initial-state_part_in_r²SCAN_eV": -0.19, "final-state_part_in_r²SCAN_eV": -0.13}], "in_r²SCAN": {"bader_charge_without_and_with_the_hole_e": [-0.94, -0.33], "correction_for_the_hole's_images_already_included_eV": 0.0}}, {"line": "Al 2p3/2", "atom": "Al3", "which_is": "surface Al bonded to 6 Ni and 4 Al, and to C of the species", "atoms_like_it_with_itself": 2, "bond_lengths_ang": {"Ni": [2.42, 2.43, 2.5, 2.5, 2.6, 2.61], "Al": [2.82, 2.88, 2.88, 2.91], "species C": [2.01]}, "height_over_the_clean_face's_outermost_heavy_atom_ang": -0.1, "binding_energy_eV": {"r²SCAN": 72.34, "RPBE": 72.4, "PBEsol": 72.39}, "shifts": [{"from": "the substrate's own line", "eV": {"r²SCAN": -0.08, "RPBE": -0.08, "PBEsol": -0.07}, "initial-state_part_in_r²SCAN_eV": -0.03, "final-state_part_in_r²SCAN_eV": -0.05}], "in_r²SCAN": {"bader_charge_without_and_with_the_hole_e": [1.87, 0.46], "correction_for_the_hole's_images_already_included_eV": 0.0}}], "agreement_of_the_functionals": {"shifts_whose_sign_they_agree_on": 2, "shifts_whose_sign_they_disagree_on": 0, "other_shifts_within_0.1_eV_of_zero_in_one_or_more": 1, "their_mean_span": "0.08 eV, or 7% of the shifts' mean size"}, "clean_face's_top_atoms'_binding_energies_in_r²SCAN_eV": ["Al bonded to 6 Ni and 4 Al, 0.0 Å deep: 72.25", "Ni bonded to 6 Al and 4 Ni, 0.2 Å deep: 852.50", "Al bonded to 8 Ni and 6 Al, 2.1 Å deep: 72.27", "Ni bonded to 8 Al and 6 Ni, 2.1 Å deep: 852.83"], "structure": {"about": "In Å, with z along the outward normal. The atoms with lines are numbered, and the rest of the species and the slab's nearest atoms follow.", "cell_ang": [[11.43, 0.0, 0.0], [-5.715, 8.082, 0.0], [0.0, 0.0, 19.0]], "atoms": ["C1 0.00 0.00 0.00", "Ni2 1.49 -0.70 -1.28", "Al3 -0.01 1.43 -1.41", "C -0.01 -1.39 0.00", "H -0.02 -1.90 0.97", "H 0.01 0.51 0.97", "Al 0.00 -2.83 -1.41", "Ni -1.50 -0.70 -1.28", "Ni -1.46 3.37 -1.58", "Ni 1.45 3.37 -1.57", "Al 2.87 -2.72 -1.36", "Al 2.87 1.33 -1.37", "Al 2.82 -0.70 -3.39", "Ni -1.42 1.33 -3.46", "Ni 1.41 1.32 -3.46", "Al -0.01 -0.70 -3.39", "Al -0.01 3.36 -3.46", "Ni 4.32 -0.69 -1.53", "Al -2.89 1.33 -1.36", "Ni 1.41 -2.72 -3.46", "Al 2.83 5.36 -1.37"]}, "run_times": ["the ground state of a slab in VASP, in PBEsol and then RPBE and then r²SCAN (68 atoms): 832 s on 16 vCPUs (AMD EPYC).", "a core hole of a slab in VASP, in PBEsol and then RPBE and then r²SCAN, 3 runs (68 atoms): 745 to 1,551 s each on 16 vCPUs (AMD EPYC, Intel Xeon)."]}